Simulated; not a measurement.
{"formula": "BaSbAsO6", "space_group": "P312", "property": "piezoelectric response", "method": {"name": "r²SCAN, from the Berry phases and stresses of strained cells, the Born charges and the vibrations at Γ, at 0 K", "program": "dft", "known_error": "In our tests of r²SCAN on three crystals like wurtzite, d₃₃ was 2 to 20% from the measured one, and a soft crystal's coefficients, or those whose electrons' and atoms' parts largely cancel, can be much further off."}, "notes": ["The coefficients are the independent ones of one domain, in Voigt's notation, with x along a and y in the plane of a and b. e is for a held strain, and d for a free crystal. Both change sign in the inverted crystal.", "The values leave out spin–orbit coupling.", "The remaining notes are on the crystal's structure and ground state.", "The gap in r²SCAN is typically 20 to 30% too narrow, by our tests."], "values": {"largest_longitudinal_e_C_per_m2": 0.25, "largest_longitudinal_d_pC_per_N": 2.5, "largest_shear_d_pC_per_N": 5.7, "size_of_hydrostatic_d_pC_per_N": 0.0, "largest_longitudinal_g_mV_m_per_N": 25.1, "largest_thickness_coupling_k2_percent": 0.3, "largest_shear_thickness_coupling_k2_percent": 1.2, "largest_clamped_film_e31f_C_per_m2": 0.38, "largest_harvesting_figure_GPa": 1.5, "e_C_per_m2": {"e14": -0.07, "e22": 0.25}, "d_pC_per_N": {"d14": -4.2, "d22": 2.5}, "elastic_constants_GPa": {"C11": 236, "C12": 104, "C13": 53.8, "C33": 132, "C44": 37.6, "C15": 18.2}}, "structure": {"cell": {"a": 5.118, "c": 5.831}, "sites": [["Ba", "1a", 0, 0, 0], ["Sb", "1d", "1/3", "2/3", 0.5], ["As", "1f", "2/3", "1/3", 0.5], ["O", "6l", 0.3955, 0.0203, 0.3153]], "relaxed_in": "r²SCAN", "starting_structure": "a calculated one from the Alexandria database"}, "ground_state": {"method": "r²SCAN", "program": "dft", "energy_above_hull_meV_per_atom": 17, "magnetic_order": "none"}, "notes_on_the_results": {"notes": ["The longitudinal e is largest in size along the lattice's [1 −1 0], at +0.25 C/m². Of that, −0.02 comes from the electrons with the atoms held, and +0.27 from the atoms' shifts, to which the vibration at 314 cm⁻¹ (70% O and 30% Sb, by kinetic energy) gives +0.39.", "A plate's most nearly longitudinal thickness vibration has a coupling k² of up to 0.3%, with the plate's normal along the lattice's [1 −1 0]. Along it, the static permittivity with the cell held is 10.9, and the stiffness against stretching is 236 GPa. A shear thickness vibration's k² is up to 1.2%, with the normal along (x, y, z) = (0.92, 0.00, 0.39). Its motion is along (x, y, z) = (0.00, 1.00, 0.00), with an e of 0.23 C/m² in size and a stiffness at zero field of 48.0 GPa. The static permittivity along that normal is 10.5.", "In a film that its substrate holds in the plane, the transverse coefficient e₃₁,f, which is the charge on its faces for a stretch in the plane, is up to 0.38 C/m² in size, with the film's normal along the lattice's [1 −1 0]. With that normal, e₃₁,f is −0.38 C/m² for a stretch along (x, y, z) = (0.48, 0.84, 0.26), against −0.03 for one across that. Of the −0.38, +0.02 comes from the electrons with the atoms held, and −0.40 from the atoms' shifts, to which the vibration at 314 cm⁻¹ (70% O and 30% Sb, by kinetic energy) gives −0.49. The harvesting figure e₃₁,f²/ε is up to 1.5 GPa, with the normal along the lattice's [1 −1 0], where the film's relative permittivity is 10.9.", "In size, the largest longitudinal d is 2.5 pC/N, along the lattice's [1 −1 0]. The largest voltage coefficient g of a plate with electrodes on its faces, which is d over the free crystal's permittivity, both along its normal, is 25.1 mV m/N, along the lattice's [1 −1 0]. The largest shear coefficient of any cut is 5.7 pC/N in size, with the field along (x, y, z) = (0.94, 0.00, 0.34), and the shear in a plane that contains the field. The crystal isn't polar, so an equal pressure on all sides gives no polarisation."]}, "run_times": {"this_property": ["r²SCAN DFPT Γ-point phonons, permittivity and Born charges with their ground state (9 atoms, 81 k-points, further k-points of its own for the field's response): 22 s on 16 vCPUs (AMD EPYC).", "r²SCAN single point with Berry-phase polarisation, 5 runs (9 atoms, 5×5×5 k-mesh): 9 to 12 s each on 4 vCPUs (AMD EPYC), summing to 55 s.", "Together these used 9.5 vCPU-minutes."]}}